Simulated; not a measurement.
{"formula": "Ca5Ir3O12", "space_group": "P-62m", "property": "lattice thermal conductivity", "of": {"temperature_K": 600}, "method": {"name": "the phonons' Boltzmann equation with three-phonon, four-phonon and isotope scattering but none by electrons or spins, and wave-like tunnelling between branches, on forces from r²SCAN", "program": "The DFT code, phono3py 4.13 and FourPhonon 1.3, with our own scripts for the force constants", "known_error": "In our test on six metals, against the lattice's part in published calculations that have the electrons' scattering, three came within 15% and three were about 2 to 4 times too high, and four carbides and nitrides that we checked for their high values were 4 to 9 times too high."}, "notes": ["The crystal is taken as perfectly ordered, and any mixing of its elements on one kind of site, as in a solid solution, would usually lower the conductivity, and greatly if their masses differ widely.", "The conductivity is a mean over directions, for the perfect lattice as it is at 0 K, whether or not that survives to this temperature.", "The force constants were fitted to the forces in 68 randomly displaced supercells, without the long-range forces of Born charges, which need a gap.", "In r²SCAN the crystal has no gap, or one of under 0.1 eV. Heat that electrons carry, which is most of a good metal's, is left out, and so is their scattering of phonons. In our test, InAs, InSb and black phosphorus, whose calculated gaps are under 0.1 eV, came within 13% of their measured conductivities. Cu, TiC and θ-TaN came within 15% of the lattice's part in published calculations that have that scattering, but W was 4 times as high. Al was about 2 to 3.5 times as high as published even without it. TiN, HfN, TaC and NbC, which were checked for their high values, were 4 to 9 times as high as published lattice parts.", "The strongest bonds set the cubic forces' share, which says little of a loosely held atom.", "The carriers' medians are weighted by the heat that each mode carries, and that of the free path needn't be the product of the other two. These medians follow whichever modes still carry the heat, so more scattering can raise them.", "The carriers' speed along a direction is only its part that way, and the figures that name no direction are of the mean.", "Branches are counted from the lowest at each wavevector.", "The phonons' mesh has 325 wavevectors, and a listed mode's share of the heat is that of all its equivalent wavevectors together. The modes nearest Γ also stand for the longer waves that the mesh misses, so their shares, and those of the lowest frequencies, depend on the mesh.", "Tunnelling between branches is in the conductivity, and is left out of the shares of the heat and of the medians.", "The grains' walls are taken to scatter every phonon. The values by axis within one grain have the bulk crystal's tunnelling.", "The heat capacity and the diffusivity too are the vibrations' alone.", "The supercells' electrons are smeared by 0.2 eV, which weakens any anomaly that comes from the Fermi surface.", "Wavevectors q are in the reciprocal axes of the conventional cell.", "The values leave out spin–orbit coupling.", "The remaining notes are on the crystal's structure and ground state.", "Without a U, r²SCAN can turn an insulating oxide or halide with moments into a metal.", "The magnetic orders were compared without spin–orbit coupling, which is strong on Ir, and can change which is lowest.", "r²SCAN can give a metal moments that are too large, or that the real one lacks, and can choose the wrong order."], "caution": "Some of these results are doubtful; see the notes after them.", "values": {"conductivity_W_per_m_K": 5.2, "conductivity_by_axis_W_per_m_K": {"a": 2.5, "b": 2.5, "c": 11}, "isotopically_pure_conductivity_W_per_m_K": 5.2, "conductivity_in_100_nm_grains_W_per_m_K": 4.3, "conductivity_by_axis_within_one_100_nm_grain_W_per_m_K": {"a": 1.9, "b": 1.9, "c": 9.0}, "frequency_below_which_heat_is_carried_in_100_nm_grains_cm-1": {"50%": 110, "90%": 243}, "percent_of_heat_by_the_lowest_three_branches_in_100_nm_grains": 43, "lattice_thermal_diffusivity_mm2_per_s": 1.7, "isochoric_heat_capacity_MJ_per_m3_K": 3.16, "heat_carriers": {"median_free_path_nm": 11, "median_speed_km_per_s": 3.1, "median_lifetime_ps": 3.5, "percent_of_heat_capacity_that_carries_half_the_heat": 2.0}, "heat_carriers_along_the_best_direction": {"median_speed_km_per_s": 2.9, "median_lifetime_ps": 2.8, "percent_of_heat_capacity_that_carries_half_the_heat": 2.6}, "heat_carriers_along_the_worst_direction": {"median_speed_km_per_s": 2.4, "median_lifetime_ps": 10, "percent_of_heat_capacity_that_carries_half_the_heat": 0.18}, "frequency_below_which_heat_is_carried_cm-1": {"50%": 89, "90%": 226}, "percent_of_heat_by_frequency_cm-1": {"0 to 50": 21, "50 to 100": 34, "100 to 150": 21, "150 to 200": 11, "200 to 250": 6, "250 to 300": 3, "over 300": 4}, "percent_of_heat_by_branch": {"1": 14, "2": 18, "3": 20, "4": 4, "5": 4, "6": 4, "7 to 60": 36}, "modes_that_carry_the_most_heat": [{"branch": 3, "at": "q = (1/5, 0, 1/13)", "equivalent_wavevectors": 12, "frequency_cm-1": 67, "speed_km_per_s": 5.8, "lifetime_ps": 8.6, "percent_of_heat": 5.9}, {"branch": 3, "at": "q = (1/5, 0, 0)", "equivalent_wavevectors": 6, "frequency_cm-1": 45, "speed_km_per_s": 5.2, "lifetime_ps": 16, "percent_of_heat": 4.9}, {"branch": 3, "at": "q = (0, 0, 1/13)", "equivalent_wavevectors": 2, "frequency_cm-1": 56, "speed_km_per_s": 6.9, "lifetime_ps": 23, "percent_of_heat": 4.7}, {"branch": 2, "at": "q = (1/5, 0, 1/13)", "equivalent_wavevectors": 12, "frequency_cm-1": 42, "speed_km_per_s": 3.6, "lifetime_ps": 16, "percent_of_heat": 4.3}, {"branch": 1, "at": "q = (1/5, 0, 0)", "equivalent_wavevectors": 6, "frequency_cm-1": 25, "speed_km_per_s": 3.0, "lifetime_ps": 28, "percent_of_heat": 2.8}, {"branch": 2, "at": "q = (1/5, 0, 0)", "equivalent_wavevectors": 6, "frequency_cm-1": 25, "speed_km_per_s": 3.0, "lifetime_ps": 21, "percent_of_heat": 2.2}, {"branch": 1, "at": "q = (1/5, 0, 1/13)", "equivalent_wavevectors": 12, "frequency_cm-1": 35, "speed_km_per_s": 3.0, "lifetime_ps": 11, "percent_of_heat": 2.1}, {"branch": 2, "at": "q = (1/5, 1/5, 1/13)", "equivalent_wavevectors": 12, "frequency_cm-1": 58, "speed_km_per_s": 3.5, "lifetime_ps": 9.2, "percent_of_heat": 1.9}], "heat_capacity_weighted_anharmonic_linewidth_percent_of_frequency": 2.9, "cubic_forces_at_classical_thermal_displacements_percent_of_harmonic": 22, "four_phonon_percent_of_heat_carrying_phonons_scattering": 14, "tunnelling_percent_of_conductivity": 9}, "structure": {"cell": {"a": 9.393, "c": 3.205}, "sites": [["Ca", "2c", "1/3", "2/3", 0], ["Ca", "3f", 0.285, 0, 0], ["Ir", "3g", 0.6683, 0, 0.5], ["O", "3f", 0.5381, 0, 0], ["O", "3f", 0.8018, 0, 0], ["O", "6k", 0.2058, 0.4452, 0.5]], "relaxed_in": "r²SCAN", "starting_structure": "a calculated one from the Open Quantum Materials Database"}, "ground_state": {"method": "r²SCAN", "program": "dft", "energy_above_hull_meV_per_atom": 0, "magnetic_order": "ferrimagnetic", "kind_of_order_is_decided_in_this_method": false}, "notes_on_the_results": {"notes": ["The forces are those of the ferrimagnetic state that was calculated, at 0 K. Its spins then have less symmetry than the crystal, so the fit averages the force constants over their domains, and misses the harmonic forces by 1.9%. Heat that the spins carry is left out, and so is their scattering of phonons. That scattering would lower the lattice's part, above all where the spins are disordered.", "The conductivity would be 18% higher without four-phonon scattering, and 2% lower in the relaxation-time approximation.", "Our own correction for the longest sound waves, which phono3py's mesh samples poorly, gives 11% of the conductivity.", "Tunnelling isn't calculated again for the mean values without four-phonon scattering, with one isotope of each element and in grains, but is held at 0.48 W/(m K).", "By the fitted force constants, the lowest optical mode at Γ is 79 cm⁻¹, moving the atoms mostly along c, with 86% of its kinetic energy on Ir and 13% on O; and the lowest mode of the waves that double the cell, at M, is 54 cm⁻¹, moving the atoms mostly along c, with 70% of its kinetic energy on Ir, 17% on O and 13% on Ca.", "A separate calculation of its harmonic spectrum, by frozen waves, found no imaginary mode at its own wavevectors.", "The remaining notes are on the crystal's structure and ground state.", "The magnetic order is undecided, since the lowest states are too close to rank with confidence.", "Spin–orbit coupling takes the ground state's density of states at the Fermi level from 0.15 to 0.20 per eV per atom."]}, "run_times": {"this_property": ["Drawing of randomly displaced supercells: 2 s on 4 vCPUs (AMD EPYC).", "r²SCAN single point, 74 runs (spin-polarised): from 50 s (60 atoms, 24 k-points) to 4.8 min (100 atoms, 36 k-points) on 16 vCPUs (AMD EPYC), summing to 2.7 h.", "phono3py and FourPhonon, phonon Boltzmann transport with three-phonon scattering and randomly sampled four-phonon processes, after a fit of force constants to given forces (20 atoms, 325 three-phonon q-points): 2.3 min on 16 vCPUs (AMD EPYC).", "Together these used 44 vCPU-hours."]}}